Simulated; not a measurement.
{"property": "core-level binding energies and their shifts (XPS)", "surface": "α-cristobalite SiO₂(101) with 4.9 single silanols per nm²", "species": "What this step leaves on the surface.", "step": "Co-reactant's ligand exchange, on α-cristobalite SiO₂(101) with 4.9 single silanols per nm²: first HfCl₄ binds at O–H and loses Cl as HCl; then H₂O replaces the grafted group's Cl with OH, releasing HCl (twice); and in this step H₂O replaces the grafted group's Cl with OH, releasing HCl", "equation": "O–HfCl(OH)₂* + H₂O → O–Hf(OH)₃* + HCl", "notation": "A star marks what is bound to the surface. The atoms before a grafted atom count the surface's hydrogens that its ligands have taken, and it may be bonded to more.", "molecules": ["HfCl₄, hafnium tetrachloride", "H₂O, water", "HCl, hydrogen chloride"], "structure_from": "r²SCAN+rVV10 in our DFT code relaxed it, after a search with a learned potential. In that functional the step's energy is +0.39 eV, where a negative one is downhill. That doesn't show that the step occurs, and the product may have lower forms.", "series": ["Core levels after a step on α-cristobalite SiO₂(101) with 4.9 single silanols per nm²: first MCl₄ binds at O–H and loses Cl as HCl; then H₂O replaces the grafted group's Cl with OH, releasing HCl (twice); and in this step H₂O replaces the grafted group's Cl with OH, releasing HCl, changing the central atom M", "Core levels after a step on α-cristobalite SiO₂(101) with 4.9 single silanols per nm²: first HfL₄ binds at O–H and loses L as HL; then H₂O replaces the grafted group's L with OH, releasing HL (twice); and in this step H₂O replaces the grafted group's L with OH, releasing HL, changing the ligand L", "Core levels after a step on α-cristobalite SiO₂(101) with 4.9 single silanols per nm²: H₂O replaces one Cl of grafted HfCl₄ after another, changing the number of ligands already replaced"], "slab": "The slab was cut from the bulk crystal, with two sheets of tetrahedra. Its lowest layers are held at the bulk's places, and their cut bonds are capped with H. Its top was annealed with the learned potential PET-MAD-S 1.6, and r²SCAN+rVV10 then chose among several forms. Here its cell has 67 O, 32 Si, 18 H and Hf in all, on 1.63 nm², which makes 0.61 of the added species per nm².", "definition": "A binding energy is the energy that takes one electron out of that atom's core shell, with the other electrons relaxed and the nuclei held, as in the main line of an X-ray photoelectron spectrum (XPS). It counts from the clean face's vacuum level, with the substrate's own lines held where they are on the clean face, as spectra are aligned in practice. A measured spectrum counts from the sample's Fermi level, and so lies several eV lower, so it's the distances between the lines here, the substrate's included, that compare with one. A shift is this line less the other, so that a positive one is a higher binding energy. Its initial-state part is the change in the depth of the shell's Kohn–Sham level without a hole, and its final-state part is the rest, which is negative where the hole is better screened. Satellites, multiplets and vibrations are left out.", "method": "Plane-wave PAW DFT in VASP 6.6.1, in r²SCAN, HSE06 and PBEsol, all on that one structure, with a cutoff of 450 eV, real-space projectors, Gaussian smearing of 0.05 eV, the Γ point, and the Coulomb kernel cut off across the vacuum. The PAW files are O, Si_GW, H and Hf_sv_GW. Each energy is the difference of two self-consistent total energies, with and without the hole (ΔSCF). The hole is spherical and has no spin, and the rest of the core is frozen. The runs have no spin. The electron leaves the slab. Our own classical correction turns the thin slab, with a hole in every cell, into a thick solid with one hole. It treats the hole as a charge in a layered dielectric (after Komsa and Pasquarello, Phys. Rev. Lett. 110, 095505, 2013), whose permittivity is the slab's own answer to a field in r²SCAN. With a hole the bands' fillings are held, with few or no empty bands, so VASP's warnings of too few bands and of their order are expected. The energy is minimised until a step gains under 3 meV, or for at most 16 steps (twice, if those still gain over 30), in PBEsol from the ground state's orbitals, and then in each other functional from the last one's. That aims at the state which grows out of the ground state, though where the hole pulls an empty level down, electrons can drift into it. Charges are Bader's, from critic2, and count the hole's own. They're only a rough guide to a shift, since a hole makes its atom's basin swell, and the border between two atoms of one element moves easily. So a species' gain of Bader electrons overstates what the hole draws from the slab, most of all where its atom is bonded to the surface. A bond here is a distance within about 0.4 Å of the sum of two covalent radii.", "scale": "The calculation gives only differences, so each functional is made to match one measured line of each element, which no shift depends on: Hf 4f7/2 at 14.2 eV from the Fermi level in hafnium (as given by the X-Ray Data Booklet), with HSE06 made to match r²SCAN on HfCl4 gas instead; O 1s at 539.9 eV in H2O gas (as given by Ozaki et al., 2016); Si 2p3/2 at 107.1 eV in SiH4 gas (our estimate from the 107.3 eV that Ozaki et al., 2016 give for Si 2p, which we take for the doublet's centre). ", "known_errors": "Our lab check was on OH, water and small molecules on oxides, half of them on TiO₂. r²SCAN missed 14 measured shifts between two lines of one element in one sample by 0.30 eV on average, or 11% of their mean size (HSE06 by 0.31 eV and PBEsol by 0.29 eV), and by 1.1 at most, and had the right sign in 14 of the 14 of 0.2 eV or more. It missed 4 distances between lines of unlike elements by 0.34 eV on average, or 0.16% (HSE06 by 0.26 eV and PBEsol by 0.53 eV), and by 0.5 at most. That met our own marks. It had no case like this one, with such a species on this sort of substrate, so these values' errors may be larger. A transition metal's own line in a compound is less sure: r²SCAN missed 6 measured shifts of Ti, Cr, Fe and Co between gases by 0.45 eV on average, or 18% (HSE06 by 0.30 eV). The scale of Hf is set in a metallic crystal, and carries over to other materials less well. On such scales r²SCAN's binding energies of gases were off from measurements by -0.1 to +0.1 eV for Sn, -1.2 to -0.3 eV for Ti, -1.1 to -0.3 eV for Cr, +0.3 to +0.4 eV for Fe and +0.2 to +0.9 eV for Co (at most 0.3%), and no other element was tested. A distance between such a line and another element's has that error too, and shifts between like compounds should be surer. On the molecules by which we chose the PAW files, r²SCAN's shifts differed on average from those of all-electron PySCF, whose whole core relaxes, by 0.04 eV for Hf (2%; 3 molecules; 0.25 eV in the final-state part alone), 0.03 eV for O (2%; 8 molecules; 0.05 eV in the final-state part alone) and 0.18 eV for Si (7%; 6 molecules; 0.11 eV in the final-state part alone). In tests on a few insulators and semiconductors, a line moved by 0.03 eV on average and 0.16 at most with the holes twice as far apart, at the same coverage (21 holes, in PBEsol); by 0.03 eV on average and 0.10 at most with a thicker slab (9 holes, in PBEsol); by 0.01 eV on average and 0.08 at most with a finer k-mesh (15 holes, in PBEsol); by 0.03 eV on average and 0.13 at most with a cutoff of 600 eV and exact projectors (9 holes, in r²SCAN). Between our thin slabs of one compound, the distance of the substrate's own lines from each other varies by up to about 0.4 eV (0.7 in SrTiO₃). No shift of a surface species from a free molecule was checked against measurements, and such a one also has the error of the face's vacuum level. The lines are for this coverage, and include the field of the species in the other cells. In three PBEsol tests outside metals, a quarter of the coverage moved a line by 0.14 to 0.37 eV, or 14 to 27% of the species' change to the vacuum level. A line also depends on its structure: bonds 0.02 Å shorter moved one molecule's Hf 4f by 0.22 eV.", "substrate": {"about": "Its own lines are of a hole on one atom near the clean slab's middle, which is only 4 Å under its outermost atoms, moved by their initial-state shifts to the mean of that element's atoms there.", "binding_energy_eV": {"Si 2p3/2": {"r²SCAN": 108.64, "HSE06": 108.69, "PBEsol": 108.4}, "O 1s": {"r²SCAN": 537.97, "HSE06": 537.95, "PBEsol": 537.94}}, "electronic_permittivity_in_the_slab's_middle_in_r²SCAN": 2.2, "change_of_the_vacuum_level_from_the_clean_face's_in_r²SCAN_eV": -0.49}, "lines": [{"line": "Hf 4f7/2", "atom": "Hf1", "which_is": "Hf in H3HfO3, bonded to 3 O, and to 2 O of the surface", "atoms_like_it_with_itself": 1, "bond_lengths_ang": {"O": [1.91, 1.99, 2.03], "surface O": [1.94, 2.36]}, "height_over_the_clean_face's_outermost_heavy_atom_ang": 1.2, "binding_energy_eV": {"r²SCAN": 22.87, "HSE06": 22.88, "PBEsol": 22.52}, "shifts": [{"from": "free HfCl4's Hf bonded to 4 Cl", "eV": {"r²SCAN": -1.39, "HSE06": -1.39, "PBEsol": -1.36}, "initial-state_part_in_r²SCAN_eV": -1.3, "final-state_part_in_r²SCAN_eV": -0.09}], "in_r²SCAN": {"bader_charge_without_and_with_the_hole_e": [2.63, 2.82], "species'_gain_of_bader_electrons_with_the_hole": 0.32, "correction_for_the_hole's_images_already_included_eV": 2.18}}, {"line": "O 1s", "atom": "O2", "which_is": "O in H3HfO3, bonded to H and Hf", "atoms_like_it_with_itself": 3, "bond_lengths_ang": {"H": [0.96], "Hf": [1.99]}, "hydrogen_bonds": ["accepted from O, 1.77 Å from the H"], "height_over_the_clean_face's_outermost_heavy_atom_ang": 1.4, "binding_energy_eV": {"r²SCAN": 537.72, "HSE06": 537.71, "PBEsol": 537.76}, "shifts": [{"from": "the substrate's own line", "eV": {"r²SCAN": -0.25, "HSE06": -0.25, "PBEsol": -0.18}, "initial-state_part_in_r²SCAN_eV": -0.27, "final-state_part_in_r²SCAN_eV": 0.02}, {"from": "free H2O's O bonded to 2 H", "eV": {"r²SCAN": -2.17, "HSE06": -2.19, "PBEsol": -2.14}, "initial-state_part_in_r²SCAN_eV": 0.32, "final-state_part_in_r²SCAN_eV": -2.49}], "in_r²SCAN": {"bader_charge_without_and_with_the_hole_e": [-1.31, null], "species'_gain_of_bader_electrons_with_the_hole": 0.16, "range_of_the_like_atoms'_initial-state_shifts_from_this_one_eV": [-0.09, 0.06], "correction_for_the_hole's_images_already_included_eV": 2.19}}, {"line": "O 1s", "atom": "O3", "which_is": "surface O bonded to H and Si, and to Hf of the species", "atoms_like_it_with_itself": 1, "bond_lengths_ang": {"H": [0.97], "Si": [1.67], "species Hf": [2.36]}, "height_over_the_clean_face's_outermost_heavy_atom_ang": 0.0, "binding_energy_eV": {"r²SCAN": 539.69, "HSE06": 539.7, "PBEsol": 539.6}, "shifts": [{"from": "the substrate's own line", "eV": {"r²SCAN": 1.72, "HSE06": 1.75, "PBEsol": 1.66}, "initial-state_part_in_r²SCAN_eV": 1.39, "final-state_part_in_r²SCAN_eV": 0.33}], "in_r²SCAN": {"bader_charge_without_and_with_the_hole_e": [-1.45, -0.92], "correction_for_the_hole's_images_already_included_eV": 2.06}}, {"line": "O 1s", "atom": "O4", "which_is": "surface O bonded to Si, and to Hf of the species", "atoms_like_it_with_itself": 1, "bond_lengths_ang": {"Si": [1.61], "species Hf": [1.94]}, "height_over_the_clean_face's_outermost_heavy_atom_ang": -0.3, "binding_energy_eV": {"r²SCAN": 537.18, "HSE06": 537.17, "PBEsol": 537.21}, "shifts": [{"from": "the substrate's own line", "eV": {"r²SCAN": -0.79, "HSE06": -0.78, "PBEsol": -0.73}, "initial-state_part_in_r²SCAN_eV": -0.33, "final-state_part_in_r²SCAN_eV": -0.46}], "in_r²SCAN": {"bader_charge_without_and_with_the_hole_e": [-1.45, -0.82], "correction_for_the_hole's_images_already_included_eV": 2.05}}], "agreement_of_the_functionals": {"shifts_whose_sign_they_agree_on": 5, "shifts_whose_sign_they_disagree_on": 0, "their_mean_span": "0.06 eV, or 5% of the shifts' mean size"}, "clean_face's_top_atoms'_binding_energies_in_r²SCAN_eV": ["O bonded to H and Si, 0.3 Å deep: 538.52", "O bonded to 2 Si, 1.3 Å deep: 538.13", "O bonded to 2 Si, 1.9 Å deep: 538.04", "O bonded to 2 Si, 2.9 Å deep: 537.98"], "structure": {"about": "In Å, with z along the outward normal. The atoms with lines are numbered, and the rest of the species and the slab's nearest atoms follow.", "cell_ang": [[12.857, 0.0, 0.0], [-2.052, 12.692, 0.0], [0.0, 0.0, 22.0]], "atoms": ["Hf1 0.00 0.00 0.00", "O2 0.23 1.97 0.18", "O3 2.05 0.27 -1.14", "O4 -1.20 -0.21 -1.51", "O 1.15 -1.66 0.21", "H 0.91 -2.26 0.92", "H 1.00 2.53 0.20", "O -1.08 -0.35 1.54", "H -1.68 -0.08 2.22", "H 2.58 -0.48 -0.87", "Si -1.46 -0.79 -2.99", "Si 2.37 0.94 -2.64", "H -1.03 2.93 -0.61", "H 1.90 -2.79 -0.94", "O 1.02 1.75 -2.96", "O -0.61 -2.16 -3.14", "O -0.94 0.30 -4.07", "O 2.58 -0.24 -3.69", "O 3.64 1.92 -2.51", "O -3.00 -1.18 -3.28", "O 2.49 -3.39 -1.44", "O -1.73 3.42 -1.10", "Si -0.18 1.73 -4.06"]}, "run_times": ["the ground state of a slab in VASP, in PBEsol and then r²SCAN and then HSE06, with its answer to a field (118 atoms): 1,250 s on 16 vCPUs (AMD EPYC).", "a core hole of a slab in VASP, in PBEsol and then r²SCAN and then HSE06, 4 runs (118 atoms): 821 to 1,089 s each on 16 vCPUs (AMD EPYC)."]}